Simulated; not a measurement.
{"formula": "Fe2PdPt4Cu", "space_group": "P4mm", "property": "magnetic moments under pressure", "method": {"name": "r²SCAN, from cells of slightly less and more volume with the shape and atoms relaxed, at 0 K", "program": "dft", "known_error": "In our tests of r²SCAN on three strongly magnetic metals, the net moment's fall with pressure was within 12% of the measured one in two of them, but three times too small in YFe₂, and in 29 crystals whose d ln m/d ln V was 1 or more, another meta-GGA found no magnetic order in half, and typically differed by a factor of two in the rest."}, "notes": ["The values leave out spin–orbit coupling.", "The remaining notes are on the crystal's structure and ground state.", "r²SCAN puts the magnetic metals Cr, Fe and Co too low in energy beside many of their compounds, so one that has been made can seem unstable, most of all where that element is among its competing phases.", "r²SCAN can give a metal moments that are too large, or that the real one lacks, and can choose the wrong order."], "caution": "The crystal's structure or ground state is in some doubt; see the notes after the results.", "structure": {"cell": {"a": 2.742, "c": 15.006}, "sites": [["Fe", "1a", 0, 0, 0], ["Fe", "1a", 0, 0, 0.2481], ["Pd", "1a", 0, 0, 0.5049], ["Pt", "1b", 0.5, 0.5, 0.124], ["Pt", "1b", 0.5, 0.5, 0.3676], ["Pt", "1b", 0.5, 0.5, 0.6396], ["Pt", "1b", 0.5, 0.5, 0.8798], ["Cu", "1a", 0, 0, 0.7576]], "relaxed_in": "r²SCAN", "starting_structure": "a calculated one, made by putting other elements into a structure from the Materials Project or the Crystallography Open Database and relaxing it with the learned potential PET-OMat"}, "values": {"log_moment_slope_with_log_volume": 0.4, "hydrostatic_bulk_modulus_GPa": 217}, "ground_state": {"method": "r²SCAN", "program": "dft", "energy_above_hull_meV_per_atom": 49, "magnetic_order": "ferromagnetic", "kind_of_order_is_decided_in_this_method": false}, "notes_on_the_results": {"notes": ["With 2% less and more volume (steps of 0.02 in ln V), and the shape and atoms relaxed, in the same magnetic order, the pressure changes by +4.56 and −4.10 GPa, which is a bulk modulus of 217 GPa. Each 1% of volume changes a by 0.31% and c by 0.37%.", "The integral of the spin density's size, which is 1.05 μB per atom, changes by −0.82% when squeezed and by +0.79% when stretched, so d ln m/d ln V is 0.40. The net moment changes by −0.057 and +0.055 μB per formula unit.", "The remaining notes are on the crystal's structure and ground state.", "The magnetic order is undecided, since the lowest states are too close to rank with confidence."]}, "run_times": {"this_property": ["r²SCAN relaxation in a fixed cell, 7 runs (8 atoms, 784 k-points, spin-polarised): from 23 s (1 step) to 52 s (4 steps) on 16 vCPUs (AMD EPYC), summing to 3.8 min."]}}